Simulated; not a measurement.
{"formula": "SrAgZn", "space_group": "Imm2", "property": "optical response and colour of a metal", "method": {"name": "r²SCAN", "program": "dft", "known_error": "In our tests on 21 metals, its reflectance near 633 nm missed the measured one by 4 percentage points in the median, but by 19 to 28 in copper, TiN and AuAl₂, and in an earlier test by 38 in VN."}, "notes": ["The spectrum is that of independent particles, without local fields or spin–orbit coupling. The free electrons' damping isn't calculated, but taken as 0.1 eV. The transitions between bands are smeared by 0.1 eV, and their lifetimes, which would smooth peaks and dips, are left out.", "A reflectance is a flat surface's at normal incidence, and the colour is that of its mirror reflection in daylight. They and ε are means over polarisations. The film is free-standing and has that mean ε, and the sunlight is AM1.5G. The sphere is far smaller than the wavelength, and a value for a range is a mean over photon energy. The dip is the lowest clear local minimum from 390 to 750 nm, and its place is only rough.", "r²SCAN puts the filled d bands of Ag too high, so any transitions from them begin too low, in a true metal by some tenths of an eV.", "The lowest plasmon is taken as the first energy at which ε₁ rises through zero with an ε₂ under 2, or under 5 if that zero is sharp. The strongest peak of energy loss can lie far higher. Over 8 eV ε₁ often grazes zero, so the plasmon can be many eV wide, and another zero could have counted. Its energy hasn't been tested against measurement."], "values": {"unscreened_plasma_energy_of_free_electrons_eV": 4.31, "least_unscreened_plasma_energy_over_polarisations_eV": 3.01, "polarisation_of_plasmon_and_onset": "along a", "lowest_plasmon_eV": 8.99, "interband_onset_eV": null, "reflectance_percent": {"450 nm": 71, "550 nm": 71, "633 nm": 65, "650 nm": 64}, "permittivity_at_633_nm": {"ε1": -9.3, "ε2": 17}, "dip_in_reflectance": {"wavelength_nm": 650, "reflectance_percent": 64}, "interband_ε2": {"0.5 eV": 69, "0.75 eV": 42, "1 eV": 25, "1.25 eV": 22, "1.5 eV": 21, "2 eV": 17, "3 eV": 4.2, "5 eV": 3.2}, "plasmonic_quality_−ε1/ε2_at_633_nm": 0.54, "colour_CIELAB": {"L*": 87, "a*": -4, "b*": -1, "C*": 4}, "sunlight_absorbed_by_an_opaque_piece_percent": 31, "daylight_through_a_10_nm_film_percent": 28, "width_of_hyperbolic_range_eV": 0.0, "absorption_of_a_small_sphere_in_water_um2_per_um3": {"400 to 700 nm": 26, "700 to 1350 nm": 5.3}, "mean_interband_ε2_from_800_to_2500_nm": 32}, "structure": {"cell": {"a": 4.69, "b": 7.884, "c": 7.992}, "sites": [["Sr", "2a", 0, 0, 0], ["Sr", "2b", 0, 0.5, 0.0918], ["Ag", "4d", 0, 0.1989, 0.3838], ["Zn", "4d", 0, 0.3164, 0.7134]], "relaxed_in": "r²SCAN", "starting_structure": "a calculated one from the Open Quantum Materials Database"}, "ground_state": {"method": "r²SCAN", "program": "dft", "energy_above_hull_meV_per_atom": 11, "magnetic_order": "none"}, "notes_on_the_results": {"notes": ["The free electrons' plasma energy is 4.31 eV (5.4 along a, 3.0 along b and 4.2 along c). The plasmon is given for light polarised along a, where the crystal conducts best. That polarisation's ε₁ first rises through zero at 4.58 eV, but with an ε₂ of 2.2 that is too damped to count as a plasmon. With such a loss a zero counts only if its width is under a fifth of its energy, and this one's width is 1.68 eV. The lowest zero that is sharp, or has little loss, is the plasmon at 8.99 eV. By axis, the lowest plasmons are: none under 8 eV (a zero at 4.58 eV is too damped) along a, none under 8 eV (a zero at 7.22 eV is too damped) along b and 4.74 eV along c.", "Up to 8 eV, the mean ε₂ of the transitions between bands has a local peak of 3.8 at 5.3 eV. For light polarised along a, the ε₂ of the transitions between bands is already over 1 at 0.3 eV, the lowest energy that is looked at, so no onset is given. A clear window, in which it stays under 1 just above the plasmon, is looked for only where the plasmon lies under 5 eV.", "At 633 nm, depending on the polarisation, it reflects 70% along a, 61% along b and 62% along c, a contrast of 9 points.", "Between 0.5 and 5 eV, a small sphere of it in water absorbs with its most prominent peak at 3.88 eV, where its cross-section for each volume is 135 μm² per μm³ and ε is −2.9 + 2.2i for the polarisation that absorbs most. The sphere's plasmon needs ε₁ near −3.5 and a small ε₂.", "From 4.58 eV to 5.28 eV, ε₁ is negative for one polarisation and positive for another, and that is the widest of several such stretches. But to count as hyperbolic it has to be larger in size than ε₂ in both, and no such range is 0.05 eV wide. Within that stretch it comes nearest at 5.08 eV, where ε is 1.2 + 3.8i along a, −0.68 + 3.0i along b and 0.49 + 3.5i along c."]}, "run_times": {"this_property": ["r²SCAN single point with independent-particle optics (6 atoms, 384 k-points, 52 empty bands): 47 min on 4 vCPUs (AMD EPYC)."]}}